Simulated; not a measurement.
{"what": "Modifying a surface, as before an etch: added HF, on Si₀.₅Ge₀.₅(100)-(2×1), with one H on each dimer atom", "coverage": "3 HF molecules in the cell, which is 2.4 per nm², or 3/8 for each (1×1) cell of the unreconstructed face", "series": "The coverage changes, through 1, 2, 3, 4 and 6 in the cell.", "method": "Plane-wave PAW DFT in our DFT code, with a smooth cutoff centred on 570 eV, a Γ-centred 3×3 mesh, a dipole correction, and Gaussian smearing of 0.02 eV, extrapolated to zero. Slabs and gases were relaxed in r²SCAN+rVV10. RPBE, rev-vdW-DF2 and HSE06 are single points on the r²SCAN+rVV10 structures and lattice, and of those only rev-vdW-DF2 has dispersion. The cell keeps the untreated lattice, so a modified layer can be strained. Energies have no zero-point, thermal or spin–orbit terms, and none is a barrier. Each slab's energy had a search for lower electronic states, spin-polarised ones included (a lighter one in HSE06). Each gas is the lowest of a few shapes, in each functional's own lowest spin, which needn't be the measured ground state.", "starting_surface": "Ge₂₈H₂₄Si₂₈, over 122.5 Å². The slab was cut from the bulk crystal, with 7 atomic layers and an H-capped back. The lowest 2 layers and their H are held. The alloy is one random arrangement, with each layer half Ge and every dimer Si–Ge, whereas Ge gathers at a real face.", "search": "Basin hopping with short anneals, on the learned potentials PET-MAD-XS and PET-MAD-S (1.6), which have no spin, tried 4,929 structures, with the added atoms on the surface, in its bonds and beneath it. From the lowest, 400 more were tried on another learned potential. The lowest structures with other added elements were also tried here, first on a learned potential. The surface's own atoms could move, but none was added or lost. A structure didn't count if a molecule had come off (but for a hydride that hydrogen bonds hold), if two like added atoms had bonded, if one lay among the held atoms, or if it stood over 6 Å above the starting top. In a rebuilt layer Si and Ge could change places, so its mean, and its step from a plain overlayer, can include that gain. DFT calculated 20 of them and relaxed 15, with PET-MAD-S choosing the optimiser's steps. The lowest in this cell needn't be the real surface's form, nor one that it can reach.", "known_errors": "This kind's check against measurements passed for structures, and missed for energies and levels. In r²SCAN+rVV10, 25 bond lengths of adatoms on metals, Si and Ge were off by a mean 1.3% (0.03 Å), and the commonest site was right in all 30 layers, though for I on Ni(100) the lowest structure was a rebuilt one, and not the measured overlayer. It overbound H, O, Cl and I on metals by a mean 12% of the bond to the free atom (0.41 eV in 14 cases, against a mark of 8%), and by 28% in the four with a halogen. On those 14, rev-vdW-DF2 erred by 12% and RPBE by 5%. They take the lowest calculated coverage, which can be below the measured one. In r²SCAN+rVV10, eight changes of a work function, ionisation energy or electron affinity were off by a mean 38% (0.51 eV, against a mark of 25%), and 11 of 12 measured signs were right. The largest error was 87% (2.6 eV), for O on diamond, where the search found a rebuilt layer that the real surface needn't have. No binding energy was checked on a semiconductor. Against nine measured enthalpies of reactions among main-group gases, the bare electronic energies were off by a mean 2% (0.16 eV) in r²SCAN+rVV10, 8% in RPBE, 5% in rev-vdW-DF2 and 2% in HSE06. Against four of tungsten's fluorides, which also lack spin–orbit coupling, r²SCAN+rVV10 overbound by a mean 7% (0.9 eV). Removal energies haven't been checked against measurements, and aren't etch rates. They can jump by several eV between coverages, with how well the hole heals. Of about 1,600 whose remaining atoms another calculation also reached, a fifth were over 10% lower with the rest in its lowest known form. RPBE's removal energies can be far below the others'. In one test each on Si, TiN and HfO₂, relaxing the slabs in RPBE at its own volume raised them by 1, 5 and 19% (up to 0.65 eV), which closed under a fifth of that difference. A second search, twice as hard and from another seed, ended over 0.05 eV a cell above or below the first in 3 of 78 plain overlayers, and in 33 of 76 rebuilt layers. Those 33 differed by a median 3% of the mean reaction energy (0.04 eV), and four by over 10%. On the same structures and one k-point, VASP differed from our DFT code by a mean 0.7% in both 173 reaction energies (0.01 eV) and 100 removal energies (0.03 eV). Lower structures can still have been missed. A rebuilt layer's shift of levels depends on the structure that its search ended in, which all the methods share. In 76 such layers a second search moved it by a mean 22% (0.24 eV) in r²SCAN+rVV10, and by up to 2 eV, with a change of sign. It moved 78 plain overlayers' shifts by a mean 4%, and seven of those by 0.05 to 0.5 eV.", "lowest_structure_in_r²SCAN+rVV10": "Back bonds broken in the cell: 4. Added atoms that lie beneath a neighbour: 0. Atoms other than H, N, O, S and halogens that lie over 1.2 Å from the starting places that they best match: 1 Si (up to 4.9 Å; 1 lifted by over 1.5 Å, and at most 2.2). Still whole: 0 of the 3 HF. New bonds among the surface's own atoms: 1 Ge–Si.", "reaction_energies_eV (negative is downhill)": [{"reaction": "HF(g) → HF(surface, split or whole)", "mean_from_the_starting_surface": {"r²SCAN+rVV10": -1.43, "RPBE": -1.01, "rev-vdW-DF2": -1.28, "HSE06": -1.2}, "methods_on_its_sign": "they agree", "mean_from_2_to_3_in_the_cell": {"r²SCAN+rVV10": -1.59, "RPBE": -1.4, "rev-vdW-DF2": -1.44, "HSE06": -1.51}}], "taking_off_an_atom": {"about": "The energy to take one atom of the surface into the gas, alone or with ligands from within 5 Å. PET-MAD-S ranked up to 12 unlike atoms that have enough within that reach, mostly with only their own and the nearest others, and DFT relaxed what the easiest of those left behind. That had no further search, so each value is an upper bound on its reaction's energy in this cell. A lone atom was taken from a modified site. Bonds and moves are net changes, since a like atom can drop into the hole. Only these products were tried.", "from_this_surface": [{"leaves_as": "SiF₃(g)", "its_unpaired_electrons_in_r²SCAN+rVV10": 1, "energy_eV": {"r²SCAN+rVV10": 3.08, "RPBE": 2.55, "rev-vdW-DF2": 2.97, "HSE06": 2.92}, "methods_on_the_sign": "they agree", "bonds_cut": {"Ge–Si": 1}, "its_ligands": "It had 3 of its 3 ligands already.", "atoms_tried": 1, "largest_move_of_the_rest_Å": 0.05}, {"leaves_as": "GeH₂(g)", "its_unpaired_electrons_in_r²SCAN+rVV10": 0, "energy_eV": {"r²SCAN+rVV10": 3.21, "RPBE": 2.08, "rev-vdW-DF2": 2.74, "HSE06": 2.83}, "methods_on_the_sign": "they agree", "bonds_cut": {"Ge–Si": 2}, "net_bonds_gained_by_the_rest": {"Si–Si": 1}, "its_ligands": "It had 2 of its 2 ligands already.", "atoms_tried": 7, "largest_move_of_the_rest_Å": 1.53}], "from_the_starting_surface": [{"leaves_as": "SiH(g)", "its_unpaired_electrons_in_r²SCAN+rVV10": 1, "energy_eV": {"r²SCAN+rVV10": 6.18, "RPBE": 5.19, "rev-vdW-DF2": 5.57, "HSE06": 5.98}, "methods_on_the_sign": "they agree", "bonds_cut": {"Ge–Si": 2, "Si–Si": 1, "Si–H": 1, "Ge–H": 1}, "net_bonds_gained_by_the_rest": {"Si–H": 1}, "its_ligands": "It had 1 of its 1 ligand, but by the net change it left 1 of those behind, and took 1 from other atoms.", "atoms_tried": 10, "largest_move_of_the_rest_Å": 1.93}, {"leaves_as": "GeH(g)", "its_unpaired_electrons_in_r²SCAN+rVV10": 1, "energy_eV": {"r²SCAN+rVV10": 5.93, "RPBE": 4.78, "rev-vdW-DF2": 5.34, "HSE06": 5.79}, "methods_on_the_sign": "they agree", "bonds_cut": {"Ge–Ge": 2, "Ge–Si": 1}, "its_ligands": "It had 1 of its 1 ligand already.", "atoms_tried": 10, "largest_move_of_the_rest_Å": 1.14, "with_the_rest_in_its_lowest_known_form": {"about": "Another calculation reached a lower structure of the remaining atoms, from another starting surface on the same held atoms. Getting there from this one may take several hops, which weren't calculated.", "energy_eV": {"r²SCAN+rVV10": 5.74, "RPBE": 4.57, "rev-vdW-DF2": 5.11, "HSE06": 5.59}}}]}, "the_modified_layer": {"about": "All in r²SCAN+rVV10, as means over each group. For the surface's own atoms, two numbers are the values before and after the modification. Bonds are judged by distance. A back bond joins two of the starting surface's atoms, other than H and terminal groups, and counts as broken once it's 25% longer or another atom has gone into it. ICOHP (more negative for a stronger covalent bond, and not a bond energy) and the bond order ICOBI come from our DFT code's own, still provisional projection, and compare only between bonds of the same elements. Bader's charges are left out where their basins are in doubt. Löwdin's depend on the projection, and show only trends. The starting surface already has atoms like the added ones, so which count as added, here and in the structure, goes only by matching their places, and differs from the net change. That also counts any contact that has only slipped across our limit for a bond, with hardly a move.", "added_atoms": [{"atoms": "3 F, bonded to 1 Si", "height_over_those_Å": 0.53, "Bader_charge_e": -0.87, "Löwdin_charge_e": -0.47, "F–Si": {"length_Å": 1.582, "ICOHP_eV": -8.67, "ICOBI": 0.68}}, {"atoms": "2 H, bonded to 1 Ge", "height_over_those_Å": 0.75, "Bader_charge_e": -0.31, "Löwdin_charge_e": -0.03, "H–Ge": {"length_Å": 1.536, "ICOHP_eV": -5.95, "ICOBI": 0.94}}, {"atoms": "1 H, bonded to 1 Si", "height_over_those_Å": 0.93, "Bader_charge_e": -0.66, "Löwdin_charge_e": -0.05, "H–Si": {"length_Å": 1.485, "ICOHP_eV": -6.17, "ICOBI": 0.93}}], "net_change_in_the_count_of_H_atoms, by_their_bonds_to_atoms_other_than_H": {"H on Ge": 1, "H on Si": 2}, "lowest_and_highest_added_atom_over_the_starting_top_Å": [-1.87, 1.6], "mean_distance_to_the_nearest_like_added_atom_Å": {"F": 2.54, "H": 4.31}, "the_surface's_atoms": [{"atoms": "2 Ge, bonded to 1 H of the added atoms", "rise_Å": 0.13, "Bader_charge_e": [0.09, 0.45], "change_of_Löwdin_charge_e": 0.1, "back_bonds_an_atom": {"before": 3.0, "kept": 2.0, "broken": 1.0}, "kept_back_bonds": {"to": "Ge, Si", "length_Å": [2.412, 2.385], "ICOHP_eV": [-5.3, -5.45], "ICOBI": [0.92, 0.941]}}, {"atoms": "1 lifted Si, bonded to 3 F of the added atoms", "rise_Å": 2.17, "Bader_charge_e": [0.76, 2.56], "change_of_Löwdin_charge_e": 1.56, "back_bonds_an_atom": {"before": 3.0, "kept": 0.0, "broken": 3.0, "new": {"Ge": 1.0}}}, {"atoms": "1 Si, bonded to 1 H of the added atoms", "rise_Å": -0.01, "Bader_charge_e": [0.07, 0.79], "change_of_Löwdin_charge_e": 0.11, "back_bonds_an_atom": {"before": 4.0, "kept": 3.0, "broken": 1.0}, "kept_back_bonds": {"to": "Ge, Si", "length_Å": [2.386, 2.373], "ICOHP_eV": [-5.34, -5.45], "ICOBI": [0.918, 0.935]}}], "broken_back_bonds_in_the_cell": 4}, "levels_eV": {"about": "The edges are the highest filled and lowest empty levels on the mesh, from the vacuum over the top face. The whole slab's are often states of its untreated back. They are a thin slab's, which may be surface states, and aren't the bulk's ionisation energy or electron affinity.", "edges": {"r²SCAN+rVV10": {"before": {"whole_slab": [-5.04, -3.58]}, "after": {"whole_slab": [-5.49, -3.88]}}, "HSE06": {"before": {"whole_slab": [-5.24, -3.4]}, "after": {"whole_slab": [-5.73, -3.72]}}}, "rise_of_the_vacuum_level_over_the_held_atoms'_potential": {"r²SCAN+rVV10": 0.42, "RPBE": 0.4, "rev-vdW-DF2": 0.41, "HSE06": 0.45}}, "other_structures": {"others_that_r²SCAN+rVV10_relaxed_to_within_0.01_to_0.2_eV_a_cell": 3, "some_with_other_sites_or_bonds (which needn't be the next lowest)": [{"r²SCAN+rVV10_energy_above_this_one_eV_a_cell": 0.13, "added_atoms": "3 F bonded to 1 Si; 2 H bonded to 1 Si; 1 H bonded to 1 Ge. Broken bonds of the surface's own: 5. New ones: 2."}]}, "structure": {"about": "Relaxed in r²SCAN+rVV10, in Cartesian Å, and without its 48 deepest atoms.", "cell": [[11.067, 0.0, 0.0], [0.0, 11.067, 0.0], [0.0, 0.0, 30.0]], "added": ["F 7.23 2.32 14.21", "F 9.38 3.66 13.98", "F 9.28 1.27 13.14", "H 3.71 7.53 12.16", "H 7.06 9.28 11.84", "H 0.64 0.61 10.74"], "others": ["Si 8.45 2.61 13.24", "H 2.88 2.56 12.58", "H 5.73 5.45 12.50", "H 5.38 0.08 12.50", "H 8.79 7.62 12.41", "H 10.43 6.10 12.39", "H 1.91 9.24 12.17", "H 1.01 4.41 11.88", "Si 0.08 5.41 11.28", "Ge 2.79 8.37 11.26", "Ge 8.10 8.32 11.24", "Ge 3.30 2.21 11.14", "Ge 7.78 3.32 11.11", "Si 5.01 0.47 11.11", "Si 6.05 5.06 11.10", "H 10.42 10.37 10.93", "Si 9.60 9.61 9.95", "Ge 1.37 6.90 9.95", "Ge 4.24 4.08 9.92", "Ge 6.82 1.43 9.88", "Si 4.13 9.75 9.84", "Ge 9.68 4.22 9.84", "Si 6.92 6.84 9.83", "Si 1.49 1.40 9.81", "Ge 8.33 0.01 8.58", "Si 5.52 8.30 8.57", "Ge 2.76 5.48 8.55", "Ge 11.04 8.32 8.54", "Si 0.04 2.77 8.52", "Si 2.73 11.02 8.42", "Si 8.32 5.59 8.41", "Ge 5.53 2.78 8.34"]}, "run_times": ["r²SCAN+rVV10 relaxation of the starting surface in our DFT code, with other functionals' single points (80 atoms): 508 s on 16 vCPUs (AMD EPYC).", "r²SCAN+rVV10 relaxations of a gas in our DFT code, with other functionals' single points, 5 runs (2 to 4 atoms): 303 to 1,851 s each on 8 vCPUs (AMD EPYC).", "relaxations with the treatment undone, on the learned potential PET-MAD-S (1.6): 22 s on 16 vCPUs (AMD EPYC 9755).", "r²SCAN+rVV10 relaxations of the surfaces that products leave behind, in our DFT code, with other functionals' single points, 3 runs (78 to 82 atoms): 1,415 to 5,459 s each on 16 vCPUs (AMD EPYC, Intel Xeon).", "HSE06 single points in our DFT code, from r²SCAN+rVV10's states, 2 runs (80 to 86 atoms): 94 to 102 s each on one H200.", "HSE06 single points in our DFT code, from r²SCAN+rVV10's states (78 atoms): 52 s on one H100.", "basin hopping on the learned potentials PET-MAD-XS and PET-MAD-S (1.6), 2 runs (86 atoms): 893 to 1,061 s each on 16 vCPUs (AMD EPYC).", "random changes to structures, with no calculation, 2 runs: 8 s each on 4 vCPUs (AMD EPYC).", "relaxations with a learned potential, and not DFT, 4 runs (86 atoms): 1 to 28 s each on one shared H100.", "r²SCAN+rVV10 relaxations of a coverage's candidates in our DFT code, with other functionals' single points (86 atoms): 3,577 s on 16 vCPUs (Intel Xeon).", "a look for atoms to remove, on the learned potential PET-MAD-S (1.6): 40 s on 16 vCPUs (AMD EPYC)."]}